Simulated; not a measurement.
{"formula": "RbCu2(SO4)2(OH)·H2O", "space_group": "Cm", "property": "a calculation that gave no result", "of": {"calculation": "magnetocrystalline anisotropy", "settings": {"functional": "r2SCAN", "self-consistent": false}}, "method": {"name": "magnetocrystalline anisotropy, for the crystal as relaxed in r²SCAN+U (U = 3 eV on Cu)", "program": "dft"}, "notes": ["The remaining notes are on the crystal's structure and ground state.", "In our tests on ten oxides and oxychlorides of divalent Cu, the gap in r²SCAN with a U missed measured ones by 0.4 eV on average, and was from 1.0 too narrow to 0.4 too wide.", "r²SCAN+U can choose the wrong magnetic order, or give one to a crystal that really has none."], "structure": {"cell": {"a": 9.046, "b": 6.3, "c": 7.844, "beta": 116.7}, "sites": [["Rb", "2a", 0.0009, 0, -0.0011], ["Cu", "4b", 0.2476, 0.2453, 0.502], ["H", "2a", 0.1978, 0, 0.7087], ["H", "2a", 0.7976, 0, 0.2841], ["H", "2a", 0.9729, 0, 0.4834], ["S", "2a", 0.428, 0, 0.223], ["S", "2a", 0.5724, 0, 0.7752], ["O", "2a", 0.1528, 0, 0.5705], ["O", "2a", 0.3212, 0, 0.3211], ["O", "2a", 0.3303, 0, 0.017], ["O", "2a", 0.6703, 0, 0.9814], ["O", "2a", 0.68, 0, 0.6779], ["O", "2a", 0.8424, 0, 0.4229], ["O", "4b", 0.0353, 0.3056, 0.2819], ["O", "4b", 0.4653, 0.1943, 0.7156]], "relaxed_in": "r²SCAN+U (U = 3 eV on Cu)", "starting_structure": "a calculated one from the Materials Project"}, "ground_state": {"method": "r²SCAN+U", "program": "dft", "energy_above_hull_meV_per_atom": 0, "magnetic_order": "antiferromagnetic"}, "notes_on_the_results": {"notes": ["The anisotropy is not settled, since second variation couldn't be solved, and self-consistent runs alone aren't made for an order of so low a symmetry. The finest k-mesh has 48 points, with a smearing of 0.05 eV."]}, "run_times": {"this_calculation": ["r²SCAN single point with force-theorem magnetic anisotropy, stopped by an error (18 atoms, 48 k-points, spin-polarised): 66 s on 16 vCPUs (Intel Xeon).", "r²SCAN single point (18 atoms, 48 k-points, spin-polarised): 18 s on 16 vCPUs (Intel Xeon).", "pymatgen, Ewald sums of magnetic dipoles: 2 s on 4 vCPUs (AMD EPYC).", "Together these used 23 vCPU-minutes."]}}